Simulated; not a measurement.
{"material": "amorphous SiO₂/largely crystalline HfO₂ with an oxide layer of 50% Dy and 50% Ta", "family": "dipole layers between amorphous silica and largely crystalline hafnia", "design": {"dopant": "Ta", "codopant": "Dy", "share": 50}, "added_cations_1e14_per_cm2": {"Dy": 3.63, "Ta": 3.63}, "method": "Learned potentials made this structure. NEP89 quenched the two films, and PET-MAD relaxed them, and then, with every mass set to 25 u, melted the middle of the stack at 5000 K, held it at 3200 K for 4.5 ps, cooled it to 1400 K in 9 ps and then to 100 K, and relaxed it. r²SCAN in our DFT code at 500 eV (PAW, Γ point, dipole correction) then relaxed it for up to 12 steps, towards 0.12 eV/Å. Atoms tagged 0 stayed where the potentials put them, and those tagged 2 moved as one body. The undoped stacks' and crystalline oxides' values were calculated beforehand in our DFT code, with the same PAW files. A threshold shift is the vacuum step of a blank, which is the same stack with a layer of HfO₂, less this stack's. The learned potential is poor for open 4f shells, so it melted Y in place of Dy, and only the DFT relaxation tells the two apart. There Dy is trivalent, with its 4f electrons held in the core, so their levels are left out of the gap.", "check_against_measurements": "This method missed its check: for six elements, differences between mean shifts were 0.32 V off, where 0.25 was allowed and predicting no change gives 0.44. That supports a large change's direction, and not its size. The other quantities are unchecked. Measured with Dy alone, in other stacks: about −0.25 V from a 1 nm cap, of which an unknown share reached the interface (Van Elshocht et al., Journal of Vacuum Science and Technology B 27, 209, 2009).", "limits": "There is no silicon channel, gate metal or fixed charge, and the layer was put at the interface by hand. The potentials have no explicit long-range electrostatics. PET-MAD's energies favour large dipoles more than r²SCAN's do, so it probably exaggerates differences between layers. The slab's free faces can set its gap. The melt's height is fixed by an assumed volume for each oxide, which the added thickness mostly repeats.", "note": "This is one small glass. Its step scatters from glass to glass by 0.6 to 1.2 V, depending on the layer, so only the mean of many is a prediction. A state's shares are as our DFT code divides it among the atoms, and another division would give other shares.", "caution": "Some of these results are doubtful; see the notes after them.", "zero_of_the_shifts": "The blank only adds HfO₂ to HfO₂, which should shift nothing, yet its vacuum step lies 0.26 ± 0.05 V from that of the stack with no layer, for an unknown cause. So the zero of these shifts is unsure by about that much, and those from the blank were mostly more negative than the measured ones. This layer's mean shift is negative from the blank and positive from the stack with no layer, so the calculation doesn't show which way it moves a threshold.", "threshold_shift_of_all_cells_V": {"mean": -0.116, "standard_error": 0.074, "cells": 128, "mean_from_the_stack_with_no_layer": 0.149}, "r2SCAN": {"vacuum_step_hafnia_less_silica_eV": -1.075, "slab_gap_eV": 3.777, "highest_filled_state_shares": {"O": 0.95, "Si": 0.0, "Hf": 0.03, "Dy": 0.0, "Ta": 0.01}, "lowest_empty_state_shares": {"O": 0.37, "Si": 0.01, "Hf": 0.14, "Dy": 0.06, "Ta": 0.43}, "threshold_shift_V": 0.099, "largest_force_left_eV_per_angstrom": 0.114, "dopants": {"Dy": {"effective_coordination_number": 5.15, "oxygen_bond_angstrom": 2.286, "share_of_its_oxygens_on_Si": 0.22, "share_of_its_oxygens_on_Hf": 0.5}, "Ta": {"effective_coordination_number": 4.5, "oxygen_bond_angstrom": 1.921, "share_of_its_oxygens_on_Si": 0.21, "share_of_its_oxygens_on_Hf": 0.47}}, "Si_O_Si_bridges": 44, "oxygens_on_one_Si": 8, "O_O_bonds": 0}, "structure_from_the_learned_potentials": {"cell_angstrom": [10.5, 10.5, 29.0], "elements": "O O O O O O Si O Si Si Si O O O O O Si Si Si O O O O O O Si Si Si O O O Si O O O O Si O O O O Si O O O O Si Si O O Si Si O O Si O O O O O Si Si Si Si O O O Si O O O Si O O Hf O O Hf O Hf O O O Hf O Hf O O O O Hf O Hf Hf Hf Hf O O O O O O Hf O O O Hf O Hf O O O O Hf O O Hf Hf O O O Hf O O Hf O Hf O O O Hf Hf O O O Hf Hf O O O O Hf O O O O Dy O O Dy Ta O Ta Ta O O O O O O Ta Dy O O Dy O O O", "tags": "101110011011010001010010011000100001011110010000100011110011111001010101211122122221221112212111211211222111121122221212211221122111221221112221111111111111111111111111", "positions_angstrom": [[8.105, 2.802, 9.588], [5.072, 6.774, 6.331], [5.758, 5.457, 9.557], [8.517, 4.368, 11.769], [0.229, 8.531, 11.862], [7.881, 7.636, 5.994], [1.552, 8.604, 6.336], [6.855, 7.412, 10.957], [4.193, 5.765, 9.565], [4.148, 9.952, 6.169], [8.018, 0.281, 11.635], [4.305, 7.34, 10.063], [2.979, 3.093, 6.238], [5.655, 1.638, 16.511], [3.766, 5.393, 8.061], [9.77, 1.144, 8.426], [4.413, 2.364, 6.47], [3.519, 8.06, 11.275], [8.202, 1.289, 8.83], [3.135, 5.018, 10.52], [1.189, 4.68, 7.82], [5.832, 3.13, 6.162], [2.362, 8.753, 10.431], [2.469, 7.542, 7.201], [9.342, 5.638, 5.273], [0.81, 8.37, 10.333], [3.308, 0.423, 11.75], [9.357, 4.074, 5.719], [6.7, 7.83, 8.185], [0.802, 9.751, 7.2], [0.756, 6.881, 9.729], [0.252, 5.694, 8.681], [4.373, 0.968, 5.621], [9.897, 6.681, 7.681], [2.63, 5.498, 5.738], [8.12, 5.706, 9.452], [3.447, 0.871, 8.623], [7.227, 1.494, 12.278], [0.238, 9.675, 9.597], [6.006, 7.69, 13.616], [8.396, 6.833, 13.15], [7.42, 2.819, 6.442], [1.883, 1.278, 8.44], [3.41, 4.322, 12.96], [0.444, 3.66, 5.632], [4.423, 2.023, 8.058], [1.805, 4.212, 6.363], [0.62, 0.262, 8.439], [7.678, 9.35, 12.326], [3.784, 10.035, 7.761], [9.432, 7.019, 6.14], [6.34, 7.835, 6.608], [4.01, 9.393, 12.195], [10.177, 4.53, 9.663], [6.851, 6.69, 9.492], [0.996, 5.234, 12.178], [8.34, 2.939, 5.033], [7.462, 1.465, 7.375], [3.088, 6.903, 12.332], [3.717, 0.651, 10.208], [2.607, 5.339, 12.03], [7.218, 7.81, 12.501], [3.602, 2.865, 13.702], [3.541, 6.37, 6.786], [8.438, 3.956, 7.118], [7.782, 0.22, 9.975], [2.795, 9.296, 5.464], [8.641, 4.266, 10.141], [5.598, 9.187, 6.044], [9.623, 0.477, 11.994], [0.24, 7.899, 5.597], [0.342, 10.059, 12.49], [7.881, 3.108, 21.948], [3.945, 10.112, 18.316], [2.609, 6.708, 19.802], [5.049, 3.045, 14.456], [7.88, 10.109, 21.949], [4.042, 1.354, 22.446], [1.008, 6.256, 18.633], [1.377, 6.603, 23.541], [7.924, 1.356, 23.906], [10.409, 6.605, 22.147], [10.408, 3.105, 22.149], [7.482, 3.31, 19.789], [2.671, 4.854, 23.917], [1.377, 3.103, 23.541], [9.029, 8.285, 20.273], [2.602, 8.089, 15.062], [9.112, 1.337, 20.292], [7.924, 4.855, 23.904], [6.631, 3.102, 23.535], [3.897, 8.3, 20.304], [9.294, 4.854, 22.433], [2.655, 2.979, 19.741], [5.151, 1.346, 18.451], [7.753, 10.12, 19.775], [0.231, 1.354, 23.961], [0.801, 3.348, 19.136], [6.416, 6.792, 17.989], [5.484, 1.353, 23.967], [0.42, 9.958, 14.117], [7.947, 9.024, 15.87], [1.377, 10.102, 23.541], [0.23, 4.855, 23.963], [2.63, 6.607, 21.959], [3.616, 2.654, 18.068], [10.096, 4.762, 18.332], [9.053, 4.867, 20.185], [4.45, 8.93, 14.529], [10.407, 10.103, 22.15], [6.749, 4.663, 15.67], [6.574, 10.2, 17.922], [5.155, 10.103, 22.154], [6.631, 6.602, 23.534], [2.672, 1.357, 23.918], [5.484, 8.352, 23.966], [5.119, 8.327, 18.317], [9.294, 1.354, 22.434], [3.875, 1.34, 20.336], [2.629, 3.108, 21.958], [7.882, 6.607, 21.948], [7.535, 6.602, 19.758], [0.288, 6.282, 14.587], [2.672, 8.356, 23.915], [4.043, 8.353, 22.444], [1.341, 8.522, 19.81], [10.265, 8.17, 18.597], [5.484, 4.853, 23.966], [7.923, 8.355, 23.903], [8.986, 6.597, 18.111], [2.7, 10.047, 19.898], [10.255, 1.451, 18.625], [0.23, 8.352, 23.963], [5.155, 3.103, 22.154], [6.518, 4.981, 20.2], [6.631, 10.102, 23.536], [9.295, 8.353, 22.433], [5.225, 8.273, 16.214], [6.599, 1.388, 19.901], [6.513, 8.468, 19.894], [5.156, 6.602, 22.152], [4.042, 4.853, 22.445], [2.629, 10.11, 21.959], [3.337, 4.851, 20.204], [0.695, 0.842, 16.654], [3.486, 7.106, 18.066], [0.345, 2.721, 15.387], [9.443, 3.949, 14.133], [1.722, 0.298, 12.032], [7.393, 3.012, 13.688], [9.892, 5.538, 13.22], [3.189, 10.471, 15.234], [7.048, 0.174, 15.896], [5.319, 3.708, 16.419], [5.863, 10.37, 14.524], [6.095, 3.384, 18.215], [0.899, 8.501, 16.94], [9.365, 10.065, 18.425], [8.198, 1.518, 15.233], [0.574, 4.468, 16.598], [1.524, 9.784, 15.647], [2.088, 6.28, 16.343], [1.413, 1.007, 19.597], [3.91, 4.898, 16.31], [7.039, 7.026, 15.889], [2.236, 2.644, 14.506], [3.866, 1.641, 12.622], [8.921, 3.022, 18.16]]}, "structure_after_r2SCAN": {"cell_angstrom": [10.5, 10.5, 29.0], "elements": "O O O O O O Si O Si Si Si O O O O O Si Si Si O O O O O O Si Si Si O O O Si O O O O Si O O O O Si O O O O Si Si O O Si Si O O Si O O O O O Si Si Si Si O O O Si O O O Si O O Hf O O Hf O Hf O O O Hf O Hf O O O O Hf O Hf Hf Hf Hf O O O O O O Hf O O O Hf O Hf O O O O Hf O O Hf Hf O O O Hf O O Hf O Hf O O O Hf Hf O O O Hf Hf O O O O Hf O O O O Dy O O Dy Ta O Ta Ta O O O O O O Ta Dy O O Dy O O O", "tags": "101110011011010001010010011000100001011110010000100011110011111001010101211122122221221112212111211211222111121122221212211221122111221221112221111111111111111111111111", "positions_angstrom": [[8.102, 2.795, 9.563], [5.072, 6.774, 6.331], [5.811, 5.425, 9.51], [8.466, 4.361, 11.716], [0.277, 8.528, 11.822], [7.881, 7.636, 5.994], [1.552, 8.604, 6.336], [6.961, 7.427, 10.847], [4.249, 5.735, 9.55], [4.148, 9.952, 6.169], [8.068, 0.305, 11.581], [4.37, 7.307, 10.039], [2.979, 3.093, 6.238], [6.158, 1.625, 16.239], [3.766, 5.393, 8.061], [9.77, 1.144, 8.426], [4.413, 2.364, 6.47], [3.55, 8.034, 11.22], [8.202, 1.289, 8.83], [3.234, 4.942, 10.507], [1.189, 4.68, 7.82], [5.832, 3.13, 6.162], [2.408, 8.71, 10.342], [2.469, 7.542, 7.201], [9.342, 5.638, 5.273], [0.847, 8.359, 10.295], [3.356, 0.408, 11.682], [9.357, 4.074, 5.719], [6.7, 7.83, 8.185], [0.802, 9.751, 7.2], [0.766, 6.865, 9.717], [0.252, 5.694, 8.681], [4.373, 0.968, 5.621], [9.897, 6.681, 7.681], [2.63, 5.498, 5.738], [8.153, 5.676, 9.366], [3.447, 0.871, 8.623], [7.262, 1.515, 12.194], [0.256, 9.663, 9.582], [6.067, 7.67, 13.412], [8.455, 6.864, 13.082], [7.42, 2.819, 6.442], [1.883, 1.278, 8.44], [3.404, 4.314, 12.985], [0.444, 3.66, 5.632], [4.423, 2.023, 8.058], [1.805, 4.212, 6.363], [0.62, 0.262, 8.439], [7.791, 9.354, 12.243], [3.784, 10.035, 7.761], [9.432, 7.019, 6.14], [6.34, 7.835, 6.608], [4.054, 9.378, 12.107], [10.191, 4.514, 9.659], [6.893, 6.666, 9.426], [1.042, 5.2, 12.069], [8.34, 2.939, 5.033], [7.462, 1.465, 7.375], [3.094, 6.874, 12.254], [3.798, 0.619, 10.161], [2.654, 5.302, 11.982], [7.311, 7.828, 12.37], [3.535, 2.796, 13.63], [3.541, 6.37, 6.786], [8.438, 3.956, 7.118], [7.79, 0.198, 9.939], [2.795, 9.296, 5.464], [8.644, 4.254, 10.098], [5.598, 9.187, 6.044], [9.68, 0.514, 11.905], [0.24, 7.899, 5.597], [0.393, 10.083, 12.394], [8.29, 3.073, 21.611], [4.319, 10.093, 17.992], [2.999, 6.68, 19.468], [4.923, 2.924, 14.47], [8.289, 10.074, 21.611], [4.451, 1.319, 22.108], [1.392, 6.234, 18.313], [1.786, 6.568, 23.203], [8.333, 1.321, 23.568], [10.818, 6.57, 21.809], [10.817, 3.07, 21.811], [7.872, 3.271, 19.462], [3.08, 4.819, 23.579], [1.786, 3.068, 23.204], [9.417, 8.249, 19.973], [2.844, 8.166, 14.789], [9.498, 1.321, 19.985], [8.333, 4.82, 23.566], [7.04, 3.068, 23.198], [4.302, 8.273, 19.974], [9.703, 4.819, 22.096], [3.076, 2.954, 19.392], [5.589, 1.287, 18.142], [8.149, 10.072, 19.466], [0.64, 1.319, 23.624], [1.226, 3.339, 18.799], [6.775, 6.764, 17.678], [5.894, 1.318, 23.629], [0.546, 9.998, 14.006], [8.225, 8.961, 15.538], [1.786, 10.068, 23.204], [0.639, 4.82, 23.625], [3.04, 6.572, 21.622], [4.041, 2.647, 17.67], [10.484, 4.743, 18.021], [9.442, 4.8, 19.861], [4.678, 9.008, 14.356], [10.816, 10.068, 21.812], [6.835, 4.61, 15.356], [6.953, 10.135, 17.624], [5.564, 10.068, 21.816], [7.04, 6.567, 23.197], [3.081, 1.322, 23.58], [5.893, 8.317, 23.629], [5.492, 8.302, 18.041], [9.703, 1.319, 22.096], [4.301, 1.324, 19.981], [3.038, 3.073, 21.62], [8.291, 6.572, 21.611], [7.917, 6.568, 19.439], [0.411, 6.423, 14.437], [3.081, 8.321, 23.578], [4.452, 8.318, 22.106], [1.736, 8.493, 19.509], [10.639, 8.135, 18.329], [5.893, 4.818, 23.629], [8.332, 8.32, 23.565], [9.372, 6.568, 17.838], [3.092, 10.015, 19.572], [10.668, 1.435, 18.37], [0.639, 8.317, 23.626], [5.564, 3.068, 21.816], [6.922, 4.948, 19.89], [7.04, 10.067, 23.198], [9.704, 8.318, 22.095], [5.51, 8.272, 15.965], [7.016, 1.332, 19.591], [6.911, 8.428, 19.606], [5.565, 6.568, 21.814], [4.451, 4.818, 22.107], [3.038, 10.075, 21.622], [3.739, 4.818, 19.847], [0.981, 0.85, 16.472], [3.826, 7.134, 17.747], [0.261, 2.67, 15.235], [9.504, 4.088, 14.059], [1.765, 0.288, 11.88], [7.527, 3.102, 13.538], [9.999, 5.631, 13.133], [3.452, 10.556, 15.024], [7.418, 0.155, 15.596], [5.419, 3.69, 16.242], [6.167, 10.382, 14.284], [6.445, 3.333, 17.967], [1.256, 8.527, 16.703], [9.75, 10.03, 18.148], [8.594, 1.503, 14.912], [0.847, 4.499, 16.253], [1.789, 9.847, 15.424], [2.336, 6.345, 16.074], [1.842, 1.011, 19.316], [4.097, 4.966, 16.147], [7.251, 6.984, 15.538], [2.106, 2.486, 14.258], [3.912, 1.646, 12.512], [9.348, 2.971, 17.778]]}, "notes_on_the_results": {"known_limit": "Where our DFT code holds a lanthanide's 4f shell in the core, it uses pslibrary's PAW files with an added f projector. That projector was set by agreement with VASP, so a repeat in VASP isn't wholly independent. "}, "run_times": ["melt and quench of 2 cells with the learned potential PET-MAD, 64 runs (168 atoms): 2,017 to 6,355 s each on 4 vCPUs (AMD EPYC, Intel Xeon).", "r²SCAN relaxation in our DFT code, 128 runs (168 atoms): 111 to 1,017 s each on 16 vCPUs (AMD EPYC, Intel Xeon).", "HSE06 single point in our DFT code, 4 runs (168 atoms): 610 to 1,222 s each on 16 vCPUs (AMD EPYC, Intel Xeon)."]}